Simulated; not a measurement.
{"formula": "HfWMn", "space_group": "Imma", "property": "a calculation that gave no result", "of": {"calculation": "magnetocrystalline anisotropy", "settings": {"functional": "r2SCAN", "self-consistent": false}}, "method": {"name": "magnetocrystalline anisotropy, for the crystal as relaxed in r²SCAN", "program": "dft"}, "notes": ["The remaining notes are on the crystal's structure and ground state.", "r²SCAN can give a metal moments that are too large, or that the real one lacks, and can choose the wrong order."], "structure": {"cell": {"a": 5.226, "b": 5.178, "c": 7.305}, "sites": [["Hf", "4e", 0, 0.25, 0.624], ["W", "4a", 0, 0, 0], ["Mn", "4c", 0.25, 0.25, 0.25]], "relaxed_in": "r²SCAN", "starting_structure": "a calculated one from the Alexandria database"}, "ground_state": {"method": "r²SCAN", "program": "dft", "energy_above_hull_meV_per_atom": 64, "magnetic_order": "antiferromagnetic"}, "notes_on_the_results": {"notes": ["The anisotropy is not settled, since the spins' response to spin–orbit coupling comes out unstable. An unstable response may be the method's fault, or the calculated collinear order may be no minimum."]}, "run_times": {"this_calculation": ["r²SCAN single point with force-theorem magnetic anisotropy, stopped by an error, 3 runs (12 atoms, 245 k-points, spin-polarised): 80 s to 2.2 min each on 16 vCPUs (Intel Xeon), summing to 5.2 min."]}}